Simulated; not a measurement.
{"series": "On fluorinated rutile SnO₂(110), with 9.3 F per nm², one Sn atom takes one H after another", "what_changes": "their number", "about": "These values are gathered from the members' own records, and the series may have further members that aren't given here. A pair of members is compared in the methods that have both. The methods disagree on it if two put it in opposite orders, each by more than any stated margin, and it's otherwise too close to tell if one is within that margin. Signs are counted likewise. A percentage is null where the mean size is within the margin. Agreement between methods doesn't show that they're right.", "quantities": [{"quantity": "the energy to take up the last ligand from its acid, in eV", "methods_and_checks": ["A model of a step in thermal atomic layer etching. Materials and reagents are varied systematically, so this pair needn't be a known or workable etch. Each value is the energy of its equation's right side less the left, so a large positive one is a very unfavourable step. What isn't in square brackets is a gas. Each gas is the one written molecule, though some would condense or form dimers, as those of Al and Ga do strongly. Plane-wave PAW DFT, with no zero-point terms. Learned potentials proposed the structures, r²SCAN+rVV10 converged them, and any other method is a single point on those. RPBE has no dispersion term, so can put a state that dispersion binds, as it does a large adsorbed molecule, far too high. This sort missed our check against the temperatures at which chlorosilanes and TiCl₄ begin to etch fluoride powders, which tests only an order. Over 17 cases, the energy of an atom's whole removal from one flat face in r²SCAN+rVV10 put 28 of 38 like pairs (74%) in the measured order, where the mark was 75% and chance gives 50%. Those cases rest on seven slabs, and no other ligand or sort of surface was tested. With two or more ligands on the atom, one search alone can miss a far lower form. "], "members": [{"member": "1", "note": "[surface] + H₂ → [Sn with 1 H] + HF. By a learned potential, the surface with 1 H on its Sn atom and 1 F fewer is metastable by about 1.9 eV. Its own record lists a doubt.", "r²SCAN+rVV10": 0.49, "HSE06-D3(BJ)": 0.23, "rev-vdW-DF2": 0.33, "RPBE": 0.26, "ωB97M-V": 0.33}, {"member": "2", "note": "[Sn with 1 H] + H₂ → [Sn with 2 H] + HF. With 2 H, 1 of the surface's own O has changed site. That state's energy includes this, on which the methods can differ much. By a learned potential, the surface with 2 H on its Sn atom and 2 F fewer is metastable by about 3.4 eV. Its own record lists a doubt.", "r²SCAN+rVV10": 2.58, "HSE06-D3(BJ)": 2.25, "rev-vdW-DF2": 2.25, "RPBE": 1.95, "ωB97M-V": 2.57}, {"member": "3", "note": "[Sn with 2 H] + H₂ → [Sn with 3 H] + HF. With 2 H, 1 of the surface's own O has changed site. That state's energy includes this, on which the methods can differ much. With 3 H, 2 of the surface's own O have changed site. That state's energy includes this, on which the methods can differ much. With 3 H, the Sn atom has moved 5.9 Å from its site, and is already partly removed. By a learned potential, the surface with 3 H on its Sn atom and 3 F fewer is metastable by about 4.8 eV. Its own record lists a doubt.", "r²SCAN+rVV10": 1.87, "HSE06-D3(BJ)": 1.6, "rev-vdW-DF2": 1.33, "RPBE": 0.33, "ωB97M-V": 1.61}, {"member": "4", "note": "[Sn with 3 H] + H₂ → [Sn with 4 H] + HF. With 3 H, 2 of the surface's own O have changed site. That state's energy includes this, on which the methods can differ much. With 3 H, the Sn atom has moved 5.9 Å from its site, and is already partly removed. With 4 H, the Sn atom has moved 7.2 Å from its site, and is already partly removed. By a learned potential, the surface with 3 H on its Sn atom and 3 F fewer is metastable by about 4.8 eV. Its own record lists a doubt.", "r²SCAN+rVV10": 1.44, "HSE06-D3(BJ)": 1.27, "rev-vdW-DF2": 1.18, "RPBE": 0.9, "ωB97M-V": 1.45}], "agreement": {"margin": 0.03, "all methods but RPBE": {"on_each_member's_sign": {"agree": 4, "disagree": 0}, "on_each_pair's_order": {"agree": 6, "disagree": 0}}, "all methods": {"on_each_member's_sign": {"agree": 4, "disagree": 0}, "on_each_pair's_order": {"agree": 5, "disagree": 1}}, "HSE06-D3(BJ) against r²SCAN+rVV10": {"on_each_member's_sign": {"agree": 4, "disagree": 0}, "on_each_pair's_order": {"agree": 6, "disagree": 0}, "mean_difference": -0.258, "mean_absolute_difference_as_percent_of_the_mean_size": 16.1, "mean_absolute_difference_in_changes_between_members_as_percent_of_their_mean_size": 7.3}, "rev-vdW-DF2 against r²SCAN+rVV10": {"on_each_member's_sign": {"agree": 4, "disagree": 0}, "on_each_pair's_order": {"agree": 6, "disagree": 0}, "mean_difference": -0.323, "mean_absolute_difference_as_percent_of_the_mean_size": 20.2, "mean_absolute_difference_in_changes_between_members_as_percent_of_their_mean_size": 18.1}, "ωB97M-V against r²SCAN+rVV10": {"on_each_member's_sign": {"agree": 4, "disagree": 0}, "on_each_pair's_order": {"agree": 6, "disagree": 0}, "mean_difference": -0.105, "mean_absolute_difference_as_percent_of_the_mean_size": 6.9, "mean_absolute_difference_in_changes_between_members_as_percent_of_their_mean_size": 14.3}, "RPBE against r²SCAN+rVV10": {"on_each_member's_sign": {"agree": 4, "disagree": 0}, "on_each_pair's_order": {"agree": 5, "disagree": 1}, "mean_difference": -0.735, "mean_absolute_difference_as_percent_of_the_mean_size": 46.1, "mean_absolute_difference_in_changes_between_members_as_percent_of_their_mean_size": 60.0}}}, {"quantity": "the energy for the atom to leave with its ligands, in eV", "methods_and_checks": ["A model of a step in thermal atomic layer etching. Materials and reagents are varied systematically, so this pair needn't be a known or workable etch. Each value is the energy of its equation's right side less the left, so a large positive one is a very unfavourable step. What isn't in square brackets is a gas. Each gas is the one written molecule, though some would condense or form dimers, as those of Al and Ga do strongly. Plane-wave PAW DFT, with no zero-point terms. Learned potentials proposed the structures, r²SCAN+rVV10 converged them, and any other method is a single point on those. RPBE has no dispersion term, so can put a state that dispersion binds, as it does a large adsorbed molecule, far too high. This sort missed our check against the temperatures at which chlorosilanes and TiCl₄ begin to etch fluoride powders, which tests only an order. Over 17 cases, the energy of an atom's whole removal from one flat face in r²SCAN+rVV10 put 28 of 38 like pairs (74%) in the measured order, where the mark was 75% and chance gives 50%. Those cases rest on seven slabs, and no other ligand or sort of surface was tested. With two or more ligands on the atom, one search alone can miss a far lower form. "], "members": [{"member": "1", "note": "[Sn with 1 H] → [vacancy] + SnHF₃. By a learned potential, the surface with 1 H on its Sn atom and 1 F fewer is metastable by about 1.9 eV. Its own record lists a doubt.", "r²SCAN+rVV10": 5.6, "HSE06-D3(BJ)": 5.44, "rev-vdW-DF2": 4.43, "RPBE": 2.46, "ωB97M-V": 5.65}, {"member": "2", "note": "[Sn with 2 H] → [vacancy] + SnH₂F₂. With 2 H, 1 of the surface's own O has changed site. That state's energy includes this, on which the methods can differ much. By a learned potential, the surface with 2 H on its Sn atom and 2 F fewer is metastable by about 3.4 eV. Its own record lists a doubt.", "r²SCAN+rVV10": 3.45, "HSE06-D3(BJ)": 3.43, "rev-vdW-DF2": 2.55, "RPBE": 0.83, "ωB97M-V": 3.38}, {"member": "3", "note": "[Sn with 3 H] → [vacancy] + SnH₃F. With 3 H, 2 of the surface's own O have changed site. That state's energy includes this, on which the methods can differ much. With 3 H, the Sn atom has moved 5.9 Å from its site, and is already partly removed. By a learned potential, the surface with 3 H on its Sn atom and 3 F fewer is metastable by about 4.8 eV. Its own record lists a doubt.", "r²SCAN+rVV10": 2.11, "HSE06-D3(BJ)": 2.17, "rev-vdW-DF2": 1.73, "RPBE": 0.94, "ωB97M-V": 2.19}, {"member": "4", "note": "[Sn with 4 H] → [vacancy] + SnH₄. With 4 H, the Sn atom has moved 7.2 Å from its site, and is already partly removed. By a learned potential, the surface with 4 H on its Sn atom and 4 F fewer is metastable by about 4.7 eV. Its own record lists a doubt.", "r²SCAN+rVV10": 1.13, "HSE06-D3(BJ)": 1.18, "rev-vdW-DF2": 0.99, "RPBE": 0.44, "ωB97M-V": 1.11}], "agreement": {"margin": 0.03, "all methods but RPBE": {"on_each_member's_sign": {"agree": 4, "disagree": 0}, "on_each_pair's_order": {"agree": 6, "disagree": 0}}, "all methods": {"on_each_member's_sign": {"agree": 4, "disagree": 0}, "on_each_pair's_order": {"agree": 5, "disagree": 1}}, "HSE06-D3(BJ) against r²SCAN+rVV10": {"on_each_member's_sign": {"agree": 4, "disagree": 0}, "on_each_pair's_order": {"agree": 6, "disagree": 0}, "mean_difference": -0.0175, "mean_absolute_difference_as_percent_of_the_mean_size": 2.4, "mean_absolute_difference_in_changes_between_members_as_percent_of_their_mean_size": 4.9}, "rev-vdW-DF2 against r²SCAN+rVV10": {"on_each_member's_sign": {"agree": 4, "disagree": 0}, "on_each_pair's_order": {"agree": 6, "disagree": 0}, "mean_difference": -0.647, "mean_absolute_difference_as_percent_of_the_mean_size": 21.1, "mean_absolute_difference_in_changes_between_members_as_percent_of_their_mean_size": 24.5}, "ωB97M-V against r²SCAN+rVV10": {"on_each_member's_sign": {"agree": 4, "disagree": 0}, "on_each_pair's_order": {"agree": 6, "disagree": 0}, "mean_difference": 0.01, "mean_absolute_difference_as_percent_of_the_mean_size": 1.8, "mean_absolute_difference_in_changes_between_members_as_percent_of_their_mean_size": 3.5}, "RPBE against r²SCAN+rVV10": {"on_each_member's_sign": {"agree": 4, "disagree": 0}, "on_each_pair's_order": {"agree": 5, "disagree": 1}, "mean_difference": -1.9, "mean_absolute_difference_as_percent_of_the_mean_size": 62.0, "mean_absolute_difference_in_changes_between_members_as_percent_of_their_mean_size": 59.7}}}, {"quantity": "the energy of the whole removal from this site, in eV", "methods_and_checks": ["A model of a step in thermal atomic layer etching. Materials and reagents are varied systematically, so this pair needn't be a known or workable etch. Each value is the energy of its equation's right side less the left, so a large positive one is a very unfavourable step. What isn't in square brackets is a gas. Each gas is the one written molecule, though some would condense or form dimers, as those of Al and Ga do strongly. Plane-wave PAW DFT, with no zero-point terms. Learned potentials proposed the structures, r²SCAN+rVV10 converged them, and any other method is a single point on those. RPBE has no dispersion term, so can put a state that dispersion binds, as it does a large adsorbed molecule, far too high. This sort missed our check against the temperatures at which chlorosilanes and TiCl₄ begin to etch fluoride powders, which tests only an order. Over 17 cases, the energy of an atom's whole removal from one flat face in r²SCAN+rVV10 put 28 of 38 like pairs (74%) in the measured order, where the mark was 75% and chance gives 50%. Those cases rest on seven slabs, and no other ligand or sort of surface was tested. With two or more ligands on the atom, one search alone can miss a far lower form. "], "members": [{"member": "1", "note": "[surface] + H₂ → [vacancy] + SnHF₃ + HF. Its own record lists a doubt.", "r²SCAN+rVV10": 6.09, "HSE06-D3(BJ)": 5.67, "rev-vdW-DF2": 4.76, "RPBE": 2.71, "ωB97M-V": 5.98}, {"member": "2", "note": "[surface] + 2 H₂ → [vacancy] + SnH₂F₂ + 2 HF. Its own record lists a doubt.", "r²SCAN+rVV10": 6.51, "HSE06-D3(BJ)": 5.91, "rev-vdW-DF2": 5.13, "RPBE": 3.03, "ωB97M-V": 6.29}, {"member": "3", "note": "[surface] + 3 H₂ → [vacancy] + SnH₃F + 3 HF. Its own record lists a doubt.", "r²SCAN+rVV10": 7.05, "HSE06-D3(BJ)": 6.26, "rev-vdW-DF2": 5.64, "RPBE": 3.48, "ωB97M-V": 6.71}, {"member": "4", "note": "[surface] + 4 H₂ → [vacancy] + SnH₄ + 4 HF. Its own record lists a doubt.", "r²SCAN+rVV10": 7.51, "HSE06-D3(BJ)": 6.54, "rev-vdW-DF2": 6.08, "RPBE": 3.87, "ωB97M-V": 7.08}], "agreement": {"margin": 0.03, "all methods but RPBE": {"on_each_member's_sign": {"agree": 4, "disagree": 0}, "on_each_pair's_order": {"agree": 6, "disagree": 0}}, "all methods": {"on_each_member's_sign": {"agree": 4, "disagree": 0}, "on_each_pair's_order": {"agree": 6, "disagree": 0}}, "HSE06-D3(BJ) against r²SCAN+rVV10": {"on_each_member's_sign": {"agree": 4, "disagree": 0}, "on_each_pair's_order": {"agree": 6, "disagree": 0}, "mean_difference": -0.695, "mean_absolute_difference_as_percent_of_the_mean_size": 10.2, "mean_absolute_difference_in_changes_between_members_as_percent_of_their_mean_size": 38.3}, "rev-vdW-DF2 against r²SCAN+rVV10": {"on_each_member's_sign": {"agree": 4, "disagree": 0}, "on_each_pair's_order": {"agree": 6, "disagree": 0}, "mean_difference": -1.39, "mean_absolute_difference_as_percent_of_the_mean_size": 20.4, "mean_absolute_difference_in_changes_between_members_as_percent_of_their_mean_size": 6.9}, "ωB97M-V against r²SCAN+rVV10": {"on_each_member's_sign": {"agree": 4, "disagree": 0}, "on_each_pair's_order": {"agree": 6, "disagree": 0}, "mean_difference": -0.275, "mean_absolute_difference_as_percent_of_the_mean_size": 4.1, "mean_absolute_difference_in_changes_between_members_as_percent_of_their_mean_size": 22.5}, "RPBE against r²SCAN+rVV10": {"on_each_member's_sign": {"agree": 4, "disagree": 0}, "on_each_pair's_order": {"agree": 6, "disagree": 0}, "mean_difference": -3.52, "mean_absolute_difference_as_percent_of_the_mean_size": 51.8, "mean_absolute_difference_in_changes_between_members_as_percent_of_their_mean_size": 18.1}}}, {"quantity": "the energy to take up the last ligand from another reagent, in eV", "methods_and_checks": ["A model of a step in thermal atomic layer etching. Materials and reagents are varied systematically, so this pair needn't be a known or workable etch. Each value is the energy of its equation's right side less the left, so a large positive one is a very unfavourable step. What isn't in square brackets is a gas. Each gas is the one written molecule, though some would condense or form dimers, as those of Al and Ga do strongly. Plane-wave PAW DFT, with no zero-point terms. Learned potentials proposed the structures, r²SCAN+rVV10 converged them, and any other method is a single point on those. RPBE has no dispersion term, so can put a state that dispersion binds, as it does a large adsorbed molecule, far too high. This sort missed our check against the temperatures at which chlorosilanes and TiCl₄ begin to etch fluoride powders, which tests only an order. Over 17 cases, the energy of an atom's whole removal from one flat face in r²SCAN+rVV10 put 28 of 38 like pairs (74%) in the measured order, where the mark was 75% and chance gives 50%. Those cases rest on seven slabs, and no other ligand or sort of surface was tested. With two or more ligands on the atom, one search alone can miss a far lower form. "], "members": [{"member": "1", "note": "[surface] + SiH₄ → [Sn with 1 H] + SiH₃F. By a learned potential, the surface with 1 H on its Sn atom and 1 F fewer is metastable by about 1.9 eV. Its own record lists a doubt.", "r²SCAN+rVV10": -0.67, "HSE06-D3(BJ)": -0.76, "rev-vdW-DF2": -0.77, "RPBE": -0.72, "ωB97M-V": -0.77}, {"member": "2", "note": "[Sn with 1 H] + SiH₄ → [Sn with 2 H] + SiH₃F. With 2 H, 1 of the surface's own O has changed site. That state's energy includes this, on which the methods can differ much. By a learned potential, the surface with 2 H on its Sn atom and 2 F fewer is metastable by about 3.4 eV. Its own record lists a doubt.", "r²SCAN+rVV10": 1.42, "HSE06-D3(BJ)": 1.25, "rev-vdW-DF2": 1.15, "RPBE": 0.97, "ωB97M-V": 1.47}, {"member": "3", "note": "[Sn with 2 H] + SiH₄ → [Sn with 3 H] + SiH₃F. With 2 H, 1 of the surface's own O has changed site. That state's energy includes this, on which the methods can differ much. With 3 H, 2 of the surface's own O have changed site. That state's energy includes this, on which the methods can differ much. With 3 H, the Sn atom has moved 5.9 Å from its site, and is already partly removed. By a learned potential, the surface with 3 H on its Sn atom and 3 F fewer is metastable by about 4.8 eV. Its own record lists a doubt.", "r²SCAN+rVV10": 0.72, "HSE06-D3(BJ)": 0.6, "rev-vdW-DF2": 0.23, "RPBE": -0.64, "ωB97M-V": 0.51}, {"member": "4", "note": "[Sn with 3 H] + SiH₄ → [Sn with 4 H] + SiH₃F. With 3 H, 2 of the surface's own O have changed site. That state's energy includes this, on which the methods can differ much. With 3 H, the Sn atom has moved 5.9 Å from its site, and is already partly removed. With 4 H, the Sn atom has moved 7.2 Å from its site, and is already partly removed. By a learned potential, the surface with 3 H on its Sn atom and 3 F fewer is metastable by about 4.8 eV. Its own record lists a doubt.", "r²SCAN+rVV10": 0.29, "HSE06-D3(BJ)": 0.27, "rev-vdW-DF2": 0.08, "RPBE": -0.08, "ωB97M-V": 0.34}], "agreement": {"margin": 0.03, "all methods but RPBE": {"on_each_member's_sign": {"agree": 4, "disagree": 0}, "on_each_pair's_order": {"agree": 6, "disagree": 0}}, "all methods": {"on_each_member's_sign": {"agree": 2, "disagree": 2}, "on_each_pair's_order": {"agree": 5, "disagree": 1}}, "HSE06-D3(BJ) against r²SCAN+rVV10": {"on_each_member's_sign": {"agree": 4, "disagree": 0}, "on_each_pair's_order": {"agree": 6, "disagree": 0}, "mean_difference": -0.1, "mean_absolute_difference_as_percent_of_the_mean_size": 12.9, "mean_absolute_difference_in_changes_between_members_as_percent_of_their_mean_size": 7.2}, "rev-vdW-DF2 against r²SCAN+rVV10": {"on_each_member's_sign": {"agree": 4, "disagree": 0}, "on_each_pair's_order": {"agree": 6, "disagree": 0}, "mean_difference": -0.267, "mean_absolute_difference_as_percent_of_the_mean_size": 34.5, "mean_absolute_difference_in_changes_between_members_as_percent_of_their_mean_size": 18.4}, "ωB97M-V against r²SCAN+rVV10": {"on_each_member's_sign": {"agree": 4, "disagree": 0}, "on_each_pair's_order": {"agree": 6, "disagree": 0}, "mean_difference": -0.0525, "mean_absolute_difference_as_percent_of_the_mean_size": 13.2, "mean_absolute_difference_in_changes_between_members_as_percent_of_their_mean_size": 13.9}, "RPBE against r²SCAN+rVV10": {"on_each_member's_sign": {"agree": 2, "disagree": 2}, "on_each_pair's_order": {"agree": 5, "disagree": 1}, "mean_difference": -0.557, "mean_absolute_difference_as_percent_of_the_mean_size": 71.9, "mean_absolute_difference_in_changes_between_members_as_percent_of_their_mean_size": 59.9}}}, {"quantity": "the energy of the whole removal from this site by that reagent, in eV", "methods_and_checks": ["A model of a step in thermal atomic layer etching. Materials and reagents are varied systematically, so this pair needn't be a known or workable etch. Each value is the energy of its equation's right side less the left, so a large positive one is a very unfavourable step. What isn't in square brackets is a gas. Each gas is the one written molecule, though some would condense or form dimers, as those of Al and Ga do strongly. Plane-wave PAW DFT, with no zero-point terms. Learned potentials proposed the structures, r²SCAN+rVV10 converged them, and any other method is a single point on those. RPBE has no dispersion term, so can put a state that dispersion binds, as it does a large adsorbed molecule, far too high. This sort missed our check against the temperatures at which chlorosilanes and TiCl₄ begin to etch fluoride powders, which tests only an order. Over 17 cases, the energy of an atom's whole removal from one flat face in r²SCAN+rVV10 put 28 of 38 like pairs (74%) in the measured order, where the mark was 75% and chance gives 50%. Those cases rest on seven slabs, and no other ligand or sort of surface was tested. With two or more ligands on the atom, one search alone can miss a far lower form. "], "members": [{"member": "1", "note": "[surface] + SiH₄ → [vacancy] + SnHF₃ + SiH₃F. Its own record lists a doubt.", "r²SCAN+rVV10": 4.93, "HSE06-D3(BJ)": 4.67, "rev-vdW-DF2": 3.66, "RPBE": 1.74, "ωB97M-V": 4.88}, {"member": "2", "note": "[surface] + 2 SiH₄ → [vacancy] + SnH₂F₂ + 2 SiH₃F. Its own record lists a doubt.", "r²SCAN+rVV10": 4.2, "HSE06-D3(BJ)": 3.91, "rev-vdW-DF2": 2.93, "RPBE": 1.09, "ωB97M-V": 4.08}, {"member": "3", "note": "[surface] + 3 SiH₄ → [vacancy] + SnH₃F + 3 SiH₃F. Its own record lists a doubt.", "r²SCAN+rVV10": 3.58, "HSE06-D3(BJ)": 3.26, "rev-vdW-DF2": 2.34, "RPBE": 0.56, "ωB97M-V": 3.4}, {"member": "4", "note": "[surface] + 4 SiH₄ → [vacancy] + SnH₄ + 4 SiH₃F. Its own record lists a doubt.", "r²SCAN+rVV10": 2.88, "HSE06-D3(BJ)": 2.54, "rev-vdW-DF2": 1.68, "RPBE": -0.03, "ωB97M-V": 2.66}], "agreement": {"margin": 0.03, "all methods but RPBE": {"on_each_member's_sign": {"agree": 4, "disagree": 0}, "on_each_pair's_order": {"agree": 6, "disagree": 0}}, "all methods": {"on_each_member's_sign": {"agree": 3, "disagree": 0, "too_close_to_tell": 1}, "on_each_pair's_order": {"agree": 6, "disagree": 0}}, "HSE06-D3(BJ) against r²SCAN+rVV10": {"on_each_member's_sign": {"agree": 4, "disagree": 0}, "on_each_pair's_order": {"agree": 6, "disagree": 0}, "mean_difference": -0.302, "mean_absolute_difference_as_percent_of_the_mean_size": 7.8, "mean_absolute_difference_in_changes_between_members_as_percent_of_their_mean_size": 4.0}, "rev-vdW-DF2 against r²SCAN+rVV10": {"on_each_member's_sign": {"agree": 4, "disagree": 0}, "on_each_pair's_order": {"agree": 6, "disagree": 0}, "mean_difference": -1.24, "mean_absolute_difference_as_percent_of_the_mean_size": 31.9, "mean_absolute_difference_in_changes_between_members_as_percent_of_their_mean_size": 3.5}, "ωB97M-V against r²SCAN+rVV10": {"on_each_member's_sign": {"agree": 4, "disagree": 0}, "on_each_pair's_order": {"agree": 6, "disagree": 0}, "mean_difference": -0.142, "mean_absolute_difference_as_percent_of_the_mean_size": 3.7, "mean_absolute_difference_in_changes_between_members_as_percent_of_their_mean_size": 8.4}, "RPBE against r²SCAN+rVV10": {"on_each_member's_sign": {"agree": 3, "disagree": 0, "too_close_to_tell": 1}, "on_each_pair's_order": {"agree": 6, "disagree": 0}, "mean_difference": -3.06, "mean_absolute_difference_as_percent_of_the_mean_size": 78.4, "mean_absolute_difference_in_changes_between_members_as_percent_of_their_mean_size": 13.7}}}]}